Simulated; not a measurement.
{"formula": "Ba3Ga3TaSi2O14", "space_group": "P321", "property": "Seebeck coefficient against doping and temperature", "of": {"carriers": "holes"}, "method": {"name": "Boltzmann equation at a constant relaxation time, on r²SCAN's bands with spin–orbit coupling", "program": "The DFT code and BoltzTraP2 26.3.1"}, "notes": ["BoltzTraP2 interpolated the bands from 42 k-points that symmetry leaves distinct, and misses further points near the edges by about 3 meV.", "Each mass is that of one parabolic band with as many holes and the same conductivity or Seebeck coefficient.", "The values without an axis are for grains of all orientations side by side.", "While one sign of carrier conducts, the coefficient depends on how the relaxation time changes with energy, and not on its length. The second set of values has scattering in proportion to the density of states, which in doped crystals missed measurements by more, nearly always falling short, and sometimes had the wrong sign.", "Doping only moves the Fermi level in the static crystal's bands, which is crude at 10²¹ per cm³. Phonon drag and polarons are left out, and whether the crystal can be so doped or so heated isn't calculated.", "The remaining notes are on the crystal's structure and ground state.", "In a wide-gap oxide of Ti, V, Nb, Ta, Mo or W, the gap in r²SCAN is typically 0 to 15% below the measured edge of absorption, by our tests."], "caution": "Some of these results are doubtful; see the notes after them.", "values": {"net_doping_per_cm3": [1e+18, 1e+19, 1e+20, 1e+21], "seebeck_coefficient_microvolt_per_K": {"300 K": [706, 508, 310, 118], "600 K": [775, 577, 379, 182], "900 K": [821, 622, 424, 227]}, "seebeck_coefficient_with_scattering_by_density_of_states_microvolt_per_K": {"300 K": [663, 465, 266, 70], "600 K": [736, 538, 340, 142], "900 K": [784, 586, 388, 190]}, "seebeck_coefficient_by_axis_microvolt_per_K": {"a": {"300 K": [726, 527, 331, 146], "600 K": [810, 611, 414, 220], "900 K": [863, 665, 467, 272]}, "c": {"300 K": [701, 503, 304, 110], "600 K": [764, 565, 367, 168], "900 K": [802, 603, 405, 206]}}, "conductivity_over_relaxation_time_1e18_per_ohm_m_s": {"300 K": [0.0053, 0.053, 0.51, 4.0], "600 K": [0.0026, 0.025, 0.25, 2.1], "900 K": [0.0015, 0.015, 0.15, 1.4]}, "conductivity_over_relaxation_time_by_axis_1e18_per_ohm_m_s": {"a": {"300 K": [0.0016, 0.016, 0.16, 1.4], "600 K": [0.00099, 0.0098, 0.097, 0.89], "900 K": [0.00072, 0.0072, 0.071, 0.68]}, "c": {"300 K": [0.013, 0.13, 1.2, 9.2], "600 K": [0.0057, 0.057, 0.56, 4.7], "900 K": [0.0032, 0.032, 0.32, 2.8]}}, "fermi_level_below_the_valence_band_top_eV": {"300 K": [-0.16, -0.1, -0.04, 0.03], "600 K": [-0.39, -0.27, -0.15, -0.02], "900 K": [-0.64, -0.46, -0.28, -0.09]}, "conductivity_mass_in_electron_masses": {"300 K": [5.3, 5.3, 5.5, 7.1], "600 K": [11, 11, 11, 13], "900 K": [18, 18, 18, 20]}, "seebeck_mass_in_electron_masses": {"300 K": [5.2, 5.2, 5.1, 4.4], "600 K": [4.4, 4.4, 4.4, 4.1], "900 K": [4.2, 4.2, 4.2, 4.0]}, "highest_power_factor_over_relaxation_time_1e10_W_per_m_K2_s": {"300 K": 7.0, "600 K": 7.2, "900 K": 7.2}, "doping_at_that_power_factor_per_cm3": {"300 K": 4e+20, "600 K": 9e+20, "900 K": 1e+21}, "seebeck_coefficient_at_that_power_factor_microvolt_per_K": {"300 K": 187, "600 K": 195, "900 K": 227}, "gap_of_these_bands_eV": 4.5}, "structure": {"cell": {"a": 8.538, "c": 5.195}, "sites": [["Ba", "3e", 0.4311, 0, 0], ["Ga", "3f", 0.7441, 0, 0.5], ["Ta", "1a", 0, 0, 0], ["Si", "2d", "1/3", "2/3", 0.4808], ["O", "2d", "1/3", "2/3", 0.7878], ["O", "6g", 0.1074, 0.2171, 0.7741], ["O", "6g", 0.176, 0.7014, 0.3553]], "relaxed_in": "r²SCAN", "starting_structure": "a measured one from the Crystallography Open Database"}, "ground_state": {"method": "r²SCAN", "program": "dft", "energy_above_hull_meV_per_atom": 0, "magnetic_order": "none"}, "notes_on_the_results": {"notes": ["The holes are so heavy that they may hop rather than move in bands, which the calculation assumes.", "The bands have a gap of 4.50 eV, against a gap of 4.51 eV without spin–orbit coupling.", "Within 0.3 eV of their top, the valence bands have maxima at K (one valley), at a point near k = (0, 0, 0.31) (2 valleys, 0.04 eV lower), at a point near k = (0.35, 0, 0.19) (2 valleys, 0.12 eV lower), at A (one valley, with one spin, 0.14 eV lower) and further off at other points. Here k is in the reciprocal axes of the conventional cell. Valleys with a barrier of under 15 meV between them count as one. Where the coupling parts the spins, a valley that is named for a point may lie beside it.", "The highest power factor is sought among the dopings of 10¹⁷ to 10²¹ per cm³ that give the coefficient the carriers' own sign, and leave the Fermi level within 0.5 eV of the gap. At 900 K it is still rising at one of those limits."], "on_the_method": {"known_error": "In our only tests with gaps over 1 eV in r²SCAN, on three oxides and TiCoSb, whose gaps reach 2.2 eV, it fell short of all 14 measured coefficients, typically by a third."}}, "run_times": {"this_property": ["r²SCAN+SOC single point with band energies, 2 runs (23 atoms, 36 k-points): 48 s (bands at 24 k-points) and 57 s (bands at 50 k-points) on 16 vCPUs (AMD EPYC).", "BoltzTraP2, band interpolation and Boltzmann transport (23 atoms, 32 bands, 42 irreducible k-points): 10 s on 4 vCPUs (AMD EPYC).", "BoltzTraP2, band interpolation and search for valleys (23 atoms, 32 bands, 42 irreducible k-points): 3 s on 4 vCPUs (AMD EPYC).", "Together these used 29 vCPU-minutes."]}}